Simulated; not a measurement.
{"formula": "MgZnGa2", "space_group": "P4/mmm", "property": "electric field gradients and quadrupole couplings", "method": {"name": "r²SCAN", "program": "dft", "known_error": "In our tests on 74 crystals, 83 quadrupole couplings of various elements lay typically 10% from the measured ones, and within 25% four times in five, though small ones can be far off."}, "notes": ["The gradients are for atoms at rest. Vzz is the tensor's principal value of largest size. A coupling is the size of eQVzz/h, for the isotope's tabulated quadrupole moment Q (Stone, IAEA, INDC(NDS)-0833, 2021)."], "caution": "Some of these results are doubtful; see the notes after them.", "structure": {"cell": {"a": 4.071, "c": 4.078}, "sites": [["Mg", "1a", 0, 0, 0], ["Zn", "1c", 0.5, 0.5, 0], ["Ga", "2e", 0, 0.5, 0.5]], "relaxed_in": "r²SCAN", "starting_structure": "a calculated one from the Alexandria database"}, "values": {"sites": {"Mg": {"Vzz_1e21_V_per_m2": 0.04, "asymmetry": 0.0, "isotope": "25Mg", "quadrupole_coupling_size_MHz": 0.209, "highest_NQR_line_MHz": 0.063}, "Zn": {"Vzz_1e21_V_per_m2": null}, "Ga": {"Vzz_1e21_V_per_m2": 2.38, "asymmetry": 0.21, "Vzz_axis": "at right angles to c", "isotope": "69Ga", "quadrupole_coupling_size_MHz": 9.83, "highest_NQR_line_MHz": 4.95}}}, "ground_state": {"method": "r²SCAN", "program": "dft", "energy_above_hull_meV_per_atom": 81, "magnetic_order": "none"}, "notes_on_the_results": {"notes": ["In 10²¹ V/m², Vzz comes out as +0.21 (asymmetry 0.00) at Zn. That isn't given as a value, since it changes much with the k-points.", "At Ga, a coarser mesh of k-points changes the gradient by 6%.", "By Löwdin's projections, Ga's p orbital along the axis of Vzz holds 0.79 electrons, and the two across it 0.96 each on average. These counts move charge from anions to cations, so they compare only between sites with like neighbours, and to about 0.03 electron. In our tests an imbalance of under 0.2 electron followed the gradient poorly.", "At Mg, a coarser mesh of k-points may change the gradient by up to a quarter, or by 0.04 × 10²¹ V/m² where it is small.", "The remaining notes are on the crystal's structure and ground state.", "Another structure of this formula, one from Alexandria in space group Pnma, lies 45 meV per atom below the crystal."]}, "run_times": {"this_property": ["r²SCAN single point with electric field gradients (4 atoms, 14,994 k-points): 7 s on 16 vCPUs (AMD EPYC).", "r²SCAN single point with electric field gradients (4 atoms, 5,488 k-points): 26 s on 4 vCPUs (Intel Xeon).", "r²SCAN single point (4 atoms, 3,168 k-points): 28 s on 4 vCPUs (Intel Xeon).", "Together these used 5.5 vCPU-minutes."]}}